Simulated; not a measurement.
{"formula": "Rh4Ir4Pt", "space_group": "I4/mmm", "property": "electric field gradients and quadrupole couplings", "method": {"name": "r²SCAN", "program": "dft", "known_error": "These runs use's own PAW data, which differ from the ground state's."}, "notes": ["The gradients are for atoms at rest. Vzz is the tensor's principal value of largest size. A coupling is the size of eQVzz/h, for the isotope's tabulated quadrupole moment Q (Stone, IAEA, INDC(NDS)-0833, 2021).", "Spin–orbit coupling is left out, which can move the gradients at and beside Ir and Pt. In our tests it moved some heavy elements' by next to nothing, and Bi's in Bi₂Se₃ by over half.", "We haven't compared a gradient at Pt with measurement, so the known error doesn't cover it."], "caution": "Some of these results are doubtful; see the notes after them.", "structure": {"cell": {"a": 8.135, "c": 3.833}, "sites": [["Rh", "8i", 0.3332, 0, 0], ["Ir", "8h", 0.3308, 0.3308, 0], ["Pt", "2a", 0, 0, 0]], "relaxed_in": "r²SCAN", "starting_structure": "a calculated one from the Alexandria database"}, "values": {"sites": {"Rh": {"Vzz_1e21_V_per_m2": 0.83, "asymmetry": 0.47}, "Ir": {"Vzz_1e21_V_per_m2": -2.33, "asymmetry": 0.06, "Vzz_axis": "at right angles to c", "isotope": "191Ir", "quadrupole_coupling_size_MHz": 46.1, "highest_NQR_line_MHz": 23.0}, "Pt": {"Vzz_1e21_V_per_m2": -2.72, "asymmetry": 0.0}}}, "ground_state": {"method": "r²SCAN", "program": "dft", "energy_above_hull_meV_per_atom": 31, "magnetic_order": "none"}, "notes_on_the_results": {"notes": ["Among the atoms of Ir, Vzz lies along 2 different directions.", "By Löwdin's projections in the DFT code, Ir's d orbitals hold 7.84 electrons, and dxy + dx²−y² − (dxz + dyz)/2 − dz² is 0.00, with z along the axis of Vzz. These counts move charge from anions to cations, so they compare only between sites with like neighbours, and to about 0.03 electron. A positive imbalance makes Vzz more positive, but uneven p orbitals, which aren't counted, often outweigh it.", "The gradient at Pt is what is left of large parts that cancel.", "The gradient at Ir is less sure than the known error says.", "At Rh and Pt, a coarser mesh of k-points may change the gradient by up to a quarter, or by 0.04 × 10²¹ V/m² where it is small."]}, "run_times": {"this_property": ["r²SCAN single point with electric field gradients (9 atoms, 3,000 k-points): 2.1 min on 4 vCPUs (Intel Xeon).", "r²SCAN single point with electric field gradients on a coarser k-mesh as a check (9 atoms, 1,536 k-points): 37 s on 4 vCPUs (Intel Xeon).", "r²SCAN single point (9 atoms, 648 k-points): 25 s on 4 vCPUs (AMD EPYC).", "Together these used 13 vCPU-minutes."]}}